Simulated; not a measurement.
{"formula": "V2Ga5", "space_group": "P4/mbm", "property": "magnetic ground state among collinear orders", "method": {"name": "r²SCAN", "program": "dft", "known_error": "On metals of V to Ni other than oxides and halides in our tests, it told rightly whether a magnet has a net moment or is an antiferromagnet in 82 of 96, made strong magnets' net moments 14% too large on average, and gave moments to 13 of 22 that have no magnetic order. Its competing phases and elements may have used any of our builds. Put on one zero, their energies agreed within 0.13 meV per atom in nine of ten, but about one magnetic run in fifty ended in another state."}, "notes": ["The moments are spins alone, and a site's is that within a sphere whose radius is about 0.4 of its atom's shortest bond.", "Plain r²SCAN's moments in the antiferromagnetic metals that we tested were about right where the measured ones are large, but 1 to 2 μB too high where those are about 2 μB or less. Plain r²SCAN also gives moments, small or large, to many metals that have no magnetic order."], "caution": "Some of these results are doubtful; see the notes after them.", "values": {"magnetic_order": "antiferromagnetic", "kind_of_order_is_decided_in_this_method": true, "net_moment_μB_per_formula_unit": 0.0, "site_moments_μB": {"V": [1.74, -1.74]}, "list_of_orders": [{"order": "the ground state's order (spins opposed in all of the V–V pairs at 2.70 Å, none at 4.55 Å and none at 4.65 Å)", "energy_meV_per_magnetic_atom": -150}, {"order": "spins opposed in all of the V–V pairs at 2.70 Å, all at 4.55 Å and half at 4.65 Å (0.9 μB on V)", "energy_meV_per_magnetic_atom": -25}, {"order": "spins opposed in all of the V–V pairs at 2.70 Å, none at 4.55 Å and all at 4.65 Å (0.7 μB on V)", "energy_meV_per_magnetic_atom": -11.8}, {"order": "parallel spins (0.2 μB on V)", "energy_meV_per_magnetic_atom": 0}]}, "structure": {"cell": {"a": 8.952, "c": 2.699}, "sites": [["V", "4g", 0.1797, 0.6797, 0], ["Ga", "2c", 0, 0.5, 0.5], ["Ga", "8j", 0.06, 0.2038, 0.5]], "relaxed_in": "r²SCAN", "starting_structure": "a measured one from the Crystallography Open Database"}, "ground_state": {"method": "r²SCAN", "program": "dft", "energy_above_hull_meV_per_atom": 0}, "notes_on_the_results": {"notes": ["By their coarse meshes of k-points, the list's energies can be several meV off.", "Spins are opposed in all of the V–V pairs at 2.70 Å. The spins form alternating (001) layers, 2.7 Å apart. Only some starts reach its moments, and DFT often gives such a metal moments that the real one lacks, so this one's may not be real.", "This is the lowest state found from 20 collinear starts. The list's distances and energies, per V, are from rougher runs with fewer k-points, on one structure close to the final one. With the two compared states relaxed and with the full k-points, this state lies 125 meV per V below the state without moments."]}}